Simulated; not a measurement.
{"material": "amorphous Sn₀.₆Ta₀.₄O₂.₂ on GaN", "family": "amorphous insulators on GaN and silicon carbide", "design": {"channel": "GaN", "host": "Sn", "guest": "Ta", "share": 0.4, "nitrogen": 0}, "what": "one periodic stack of amorphous Sn₀.₆Ta₀.₄O₂.₂ and GaN(0001), with two interfaces", "formula": "Ga120Sn21Ta14H18N120O86", "method": "Quenched from the melt with the learned potential PET-MAD, and partly relaxed in r²SCAN with the channel's inner planes held. The barriers use this stack's line-up, HSE06 edges for the channel, and dielectric-dependent PBE0 edges for the vibrating glass. The channel is two mirrored halves, whose backs are capped with hydrogen and face each other across a gap.", "check_against_measurements": {"summary": "Barriers for holes were compared with 18 photoemission values from three groups, mostly of simple oxides on GaN. A change of insulator within one group's values was 0.63 eV off, against 1.03 eV for predicting no change, but among the metal oxides alone it was hardly better than predicting no change. Barriers for electrons failed the same check (1.6 eV off, no better than no change), and oxynitrides, the interface's own dipole and the other properties are unchecked.", "properties": {"barrier for holes": {"bar": "missed, with an error in a change of 0.63 eV, where 0.5 was allowed and predicting no change gives 1.03", "least_change_taken_as_resolved": "0.65 eV"}}, "failed": {"barrier for electrons": "an error in a change of 1.63 eV, against a bar of 0.50 and 1.60 for predicting no change"}}, "known_limit": "Against 12 measured cases on GaN and SiC, ten of this method's conduction edges were within about 0.8 eV, as often high as low. MgO's was about 3 eV too low, and that of an oxide of Al and Ti 1.5 eV too high. So a change in the barrier for electrons between insulators was no better than predicting none.", "caveats": ["By our own rule, a cell is partly crystallised if its cations' strongest Bragg peak is over half a perfect crystal's. Glassy ones have 0.15 to 0.4 of it, and some lie between.", "The hybrid's gaps of these glasses can miss those of real films by about 2 eV either way. Silica's is 9.9 eV against a measured 8.9 (Afanas'ev and Stesmans, 2000), and MgO's barriers on GaN are 2.3 eV for holes and 0.1 for electrons, against a measured 1.2 and 2.8 (Supardan and colleagues, 2019)."], "quench_ps": 13.8, "partly_crystallised": false, "strongest_bragg_peak_of_the_cations": 0.236, "barriers_ev": {"electrons": -0.351, "holes": 1.63}, "r2scan_gap_at_one_k_point_ev": 1.577, "largest_force_left_ev_angstrom": 0.118, "structure_from_learned_potential": {"lattice_angstrom": [[9.567, 5.524, 0.0], [-9.567, 5.524, 0.0], [0.0, 0.0, 46.512]], "sites_fractional": [["Ga", 0.0004, 0.4999, 0.603], ["Ga", 0.1634, 0.8319, 0.6014], ["Ga", 0.0019, 0.0033, 0.6027], ["Ga", 0.1675, 0.3393, 0.6034], ["Ga", 0.3354, 0.6678, 0.6026], ["Ga", 0.3354, 0.1684, 0.6032], ["Ga", 0.5031, 0.4993, 0.6051], ["Ga", 0.6665, 0.8338, 0.6011], ["Ga", 0.4969, 0.9986, 0.6014], ["Ga", 0.6644, 0.3282, 0.6033], ["Ga", 0.8322, 0.6628, 0.6026], ["Ga", 0.8354, 0.1656, 0.6031], ["N", 0.1687, 0.6671, 0.589], ["N", 0.3308, 0.9997, 0.5886], ["N", 0.1696, 0.1722, 0.5899], ["N", 0.3382, 0.5029, 0.5898], ["N", 0.4987, 0.8331, 0.5883], ["N", 0.5003, 0.3322, 0.5891], ["N", 0.6675, 0.6673, 0.5895], ["N", 0.8347, 0.9992, 0.5889], ["N", 0.6674, 0.1633, 0.5895], ["N", 0.8318, 0.4947, 0.589], ["N", 0.9958, 0.8336, 0.5887], ["N", 0.9988, 0.3335, 0.5889], ["Ga", 0.1671, 0.6666, 0.5472], ["Ga", 0.3329, 0.0002, 0.5471], ["Ga", 0.1675, 0.1679, 0.5478], ["Ga", 0.3346, 0.5004, 0.5479], ["Ga", 0.4993, 0.833, 0.5468], ["Ga", 0.5, 0.3334, 0.5477], ["Ga", 0.6665, 0.666, 0.5476], ["Ga", 0.8339, 0.0001, 0.5472], ["Ga", 0.6673, 0.1668, 0.5475], ["Ga", 0.8331, 0.4989, 0.5474], ["Ga", 0.9988, 0.8333, 0.5472], ["Ga", 0.9999, 0.3335, 0.5475], ["N", 0.0, 0.5, 0.5336], ["N", 0.1667, 0.8333, 0.5336], ["N", 0.0, 0.0, 0.5336], ["N", 0.1667, 0.3333, 0.5336], ["N", 0.3333, 0.6667, 0.5336], ["N", 0.3333, 0.1667, 0.5336], ["N", 0.5, 0.5, 0.5336], ["N", 0.6667, 0.8333, 0.5336], ["N", 0.5, 0.0, 0.5336], ["N", 0.6667, 0.3333, 0.5336], ["N", 0.8333, 0.6667, 0.5336], ["N", 0.8333, 0.1667, 0.5336], ["Ga", 0.0, 0.5, 0.4916], ["Ga", 0.1667, 0.8333, 0.4916], ["Ga", 0.0, 0.0, 0.4916], ["Ga", 0.1667, 0.3333, 0.4916], ["Ga", 0.3333, 0.6667, 0.4916], ["Ga", 0.3333, 0.1667, 0.4916], ["Ga", 0.5, 0.5, 0.4916], ["Ga", 0.6667, 0.8333, 0.4916], ["Ga", 0.5, 0.0, 0.4916], ["Ga", 0.6667, 0.3333, 0.4916], ["Ga", 0.8333, 0.6667, 0.4916], ["Ga", 0.8333, 0.1667, 0.4916], ["N", 0.1667, 0.6667, 0.4778], ["N", 0.3333, 1.0, 0.4778], ["N", 0.1667, 0.1667, 0.4778], ["N", 0.3333, 0.5, 0.4778], ["N", 0.5, 0.8333, 0.4778], ["N", 0.5, 0.3333, 0.4778], ["N", 0.6667, 0.6667, 0.4778], ["N", 0.8333, 1.0, 0.4778], ["N", 0.6667, 0.1667, 0.4778], ["N", 0.8333, 0.5, 0.4778], ["N", 0.0, 0.8333, 0.4778], ["N", 1.0, 0.3333, 0.4778], ["Ga", 0.1667, 0.6667, 0.4357], ["Ga", 0.3333, 1.0, 0.4357], ["Ga", 0.1667, 0.1667, 0.4357], ["Ga", 0.3333, 0.5, 0.4357], ["Ga", 0.5, 0.8333, 0.4357], ["Ga", 0.5, 0.3333, 0.4357], ["Ga", 0.6667, 0.6667, 0.4357], ["Ga", 0.8333, 1.0, 0.4357], ["Ga", 0.6667, 0.1667, 0.4357], ["Ga", 0.8333, 0.5, 0.4357], ["Ga", 0.0, 0.8333, 0.4357], ["Ga", 1.0, 0.3333, 0.4357], ["N", 0.0, 0.5, 0.422], ["N", 0.1667, 0.8333, 0.422], ["N", 0.0, 0.0, 0.422], ["N", 0.1667, 0.3333, 0.422], ["N", 0.3333, 0.6667, 0.422], ["N", 0.3333, 0.1667, 0.422], ["N", 0.5, 0.5, 0.422], ["N", 0.6667, 0.8333, 0.422], ["N", 0.5, 0.0, 0.422], ["N", 0.6667, 0.3333, 0.422], ["N", 0.8333, 0.6667, 0.422], ["N", 0.8333, 0.1667, 0.422], ["Ga", 0.0, 0.5, 0.3799], ["Ga", 0.1667, 0.8333, 0.3799], ["Ga", 0.0, 0.0, 0.3799], ["Ga", 0.1667, 0.3333, 0.3799], ["Ga", 0.3333, 0.6667, 0.3799], ["Ga", 0.3333, 0.1667, 0.3799], ["Ga", 0.5, 0.5, 0.3799], ["Ga", 0.6667, 0.8333, 0.3799], ["Ga", 0.5, 0.0, 0.3799], ["Ga", 0.6667, 0.3333, 0.3799], ["Ga", 0.8333, 0.6667, 0.3799], ["Ga", 0.8333, 0.1667, 0.3799], ["N", 0.1667, 0.6667, 0.3661], ["N", 0.3333, 1.0, 0.3661], ["N", 0.1667, 0.1667, 0.3661], ["N", 0.3333, 0.5, 0.3661], ["N", 0.5, 0.8333, 0.3661], ["N", 0.5, 0.3333, 0.3661], ["N", 0.6667, 0.6667, 0.3661], ["N", 0.8333, 1.0, 0.3661], ["N", 0.6667, 0.1667, 0.3661], ["N", 0.8333, 0.5, 0.3661], ["N", 0.0, 0.8333, 0.3661], ["N", 1.0, 0.3333, 0.3661], ["H", 0.3333, 1.0, 0.3442], ["H", 0.1667, 0.1667, 0.3442], ["H", 0.3333, 0.5, 0.3442], ["H", 0.5, 0.8333, 0.3442], ["H", 0.6667, 0.6667, 0.3442], ["H", 0.6667, 0.1667, 0.3442], ["H", 0.8333, 0.5, 0.3442], ["H", 0.0, 0.8333, 0.3442], ["H", 1.0, 0.3333, 0.3442], ["Ga", 0.9936, 0.4964, 0.9984], ["Ga", 0.169, 0.8368, 0.0026], ["Ga", 0.9977, 0.002, 0.0028], ["Ga", 0.1706, 0.3379, 0.9986], ["Ga", 0.3345, 0.6694, 0.0008], ["Ga", 0.3364, 0.1747, 0.9999], ["Ga", 0.5088, 0.5094, 0.9982], ["Ga", 0.6702, 0.8421, 0.0028], ["Ga", 0.5, 0.0039, 0.9984], ["Ga", 0.679, 0.3389, 0.993], ["Ga", 0.8452, 0.6733, 0.0001], ["Ga", 0.8339, 0.176, 0.9972], ["N", 0.1667, 0.6673, 0.0137], ["N", 0.3356, 0.0065, 0.0135], ["N", 0.1681, 0.17, 0.0136], ["N", 0.34, 0.5039, 0.013], ["N", 0.4998, 0.8388, 0.0144], ["N", 0.5062, 0.34, 0.0116], ["N", 0.6755, 0.6737, 0.0131], ["N", 0.8351, 0.0085, 0.0149], ["N", 0.6638, 0.1685, 0.0122], ["N", 0.8327, 0.5034, 0.0135], ["N", 0.0031, 0.8371, 0.0157], ["N", 0.0057, 0.3368, 0.0139], ["Ga", 0.1659, 0.6655, 0.0556], ["Ga", 0.3347, 0.0015, 0.0556], ["Ga", 0.1674, 0.1679, 0.0556], ["Ga", 0.3342, 0.4998, 0.0551], ["Ga", 0.4996, 0.8348, 0.0559], ["Ga", 0.5025, 0.3348, 0.0542], ["Ga", 0.668, 0.6669, 0.0554], ["Ga", 0.8337, 0.0023, 0.0561], ["Ga", 0.6668, 0.1678, 0.0542], ["Ga", 0.8325, 0.499, 0.055], ["Ga", 0.9997, 0.8329, 0.0567], ["Ga", 0.0005, 0.3334, 0.055], ["N", 0.0, 0.5, 0.0696], ["N", 0.1667, 0.8333, 0.0696], ["N", 0.0, 0.0, 0.0696], ["N", 0.1667, 0.3333, 0.0696], ["N", 0.3333, 0.6667, 0.0696], ["N", 0.3333, 0.1667, 0.0696], ["N", 0.5, 0.5, 0.0696], ["N", 0.6667, 0.8333, 0.0696], ["N", 0.5, 0.0, 0.0696], ["N", 0.6667, 0.3333, 0.0696], ["N", 0.8333, 0.6667, 0.0696], ["N", 0.8333, 0.1667, 0.0696], ["Ga", 0.0, 0.5, 0.1117], ["Ga", 0.1667, 0.8333, 0.1117], ["Ga", 0.0, 0.0, 0.1117], ["Ga", 0.1667, 0.3333, 0.1117], ["Ga", 0.3333, 0.6667, 0.1117], ["Ga", 0.3333, 0.1667, 0.1117], ["Ga", 0.5, 0.5, 0.1117], ["Ga", 0.6667, 0.8333, 0.1117], ["Ga", 0.5, 0.0, 0.1117], ["Ga", 0.6667, 0.3333, 0.1117], ["Ga", 0.8333, 0.6667, 0.1117], ["Ga", 0.8333, 0.1667, 0.1117], ["N", 0.1667, 0.6667, 0.1254], ["N", 0.3333, 1.0, 0.1254], ["N", 0.1667, 0.1667, 0.1254], ["N", 0.3333, 0.5, 0.1254], ["N", 0.5, 0.8333, 0.1254], ["N", 0.5, 0.3333, 0.1254], ["N", 0.6667, 0.6667, 0.1254], ["N", 0.8333, 1.0, 0.1254], ["N", 0.6667, 0.1667, 0.1254], ["N", 0.8333, 0.5, 0.1254], ["N", 0.0, 0.8333, 0.1254], ["N", 1.0, 0.3333, 0.1254], ["Ga", 0.1667, 0.6667, 0.1675], ["Ga", 0.3333, 1.0, 0.1675], ["Ga", 0.1667, 0.1667, 0.1675], ["Ga", 0.3333, 0.5, 0.1675], ["Ga", 0.5, 0.8333, 0.1675], ["Ga", 0.5, 0.3333, 0.1675], ["Ga", 0.6667, 0.6667, 0.1675], ["Ga", 0.8333, 1.0, 0.1675], ["Ga", 0.6667, 0.1667, 0.1675], ["Ga", 0.8333, 0.5, 0.1675], ["Ga", 0.0, 0.8333, 0.1675], ["Ga", 1.0, 0.3333, 0.1675], ["N", 0.0, 0.5, 0.1813], ["N", 0.1667, 0.8333, 0.1813], ["N", 0.0, 0.0, 0.1813], ["N", 0.1667, 0.3333, 0.1813], ["N", 0.3333, 0.6667, 0.1813], ["N", 0.3333, 0.1667, 0.1813], ["N", 0.5, 0.5, 0.1813], ["N", 0.6667, 0.8333, 0.1813], ["N", 0.5, 0.0, 0.1813], ["N", 0.6667, 0.3333, 0.1813], ["N", 0.8333, 0.6667, 0.1813], ["N", 0.8333, 0.1667, 0.1813], ["Ga", 0.0, 0.5, 0.2234], ["Ga", 0.1667, 0.8333, 0.2234], ["Ga", 0.0, 0.0, 0.2234], ["Ga", 0.1667, 0.3333, 0.2234], ["Ga", 0.3333, 0.6667, 0.2234], ["Ga", 0.3333, 0.1667, 0.2234], ["Ga", 0.5, 0.5, 0.2234], ["Ga", 0.6667, 0.8333, 0.2234], ["Ga", 0.5, 0.0, 0.2234], ["Ga", 0.6667, 0.3333, 0.2234], ["Ga", 0.8333, 0.6667, 0.2234], ["Ga", 0.8333, 0.1667, 0.2234], ["N", 0.1667, 0.6667, 0.2371], ["N", 0.3333, 1.0, 0.2371], ["N", 0.1667, 0.1667, 0.2371], ["N", 0.3333, 0.5, 0.2371], ["N", 0.5, 0.8333, 0.2371], ["N", 0.5, 0.3333, 0.2371], ["N", 0.6667, 0.6667, 0.2371], ["N", 0.8333, 1.0, 0.2371], ["N", 0.6667, 0.1667, 0.2371], ["N", 0.8333, 0.5, 0.2371], ["N", 0.0, 0.8333, 0.2371], ["N", 1.0, 0.3333, 0.2371], ["H", 0.3333, 1.0, 0.259], ["H", 0.1667, 0.1667, 0.259], ["H", 0.3333, 0.5, 0.259], ["H", 0.5, 0.8333, 0.259], ["H", 0.6667, 0.6667, 0.259], ["H", 0.6667, 0.1667, 0.259], ["H", 0.8333, 0.5, 0.259], ["H", 0.0, 0.8333, 0.259], ["H", 1.0, 0.3333, 0.259], ["O", 0.8592, 0.1535, 0.6415], ["O", 0.6806, 0.8926, 0.8541], ["O", 0.9244, 0.4353, 0.7561], ["Sn", 0.6636, 0.0308, 0.7287], ["O", 0.4788, 0.9859, 0.8816], ["O", 0.2672, 0.7891, 0.9236], ["O", 0.8578, 0.078, 0.7969], ["Sn", 0.4556, 0.2677, 0.9265], ["O", 0.0254, 0.3423, 0.9028], ["Ta", 0.9244, 0.1005, 0.6735], ["O", 0.3411, 0.341, 0.7334], ["O", 0.8801, 0.6532, 0.96], ["Sn", 0.8412, 0.965, 0.9362], ["Sn", 0.8554, 0.351, 0.7153], ["O", 0.383, 0.6949, 0.9622], ["O", 0.5533, 0.7883, 0.6995], ["O", 0.3352, 0.8047, 0.7331], ["Sn", 0.1497, 0.0007, 0.9396], ["O", 0.216, 0.4163, 0.8642], ["Ta", 0.4255, 0.9533, 0.9216], ["O", 0.6373, 0.2994, 0.6426], ["O", 0.2324, 0.2264, 0.7995], ["O", 0.3068, 0.9978, 0.6903], ["Sn", 0.102, 0.2222, 0.8881], ["O", 0.1655, 0.3529, 0.9595], ["Sn", 0.8313, 0.9076, 0.7761], ["O", 0.6563, 0.4269, 0.8503], ["O", 0.5434, 0.568, 0.9582], ["O", 0.3055, 0.5014, 0.6918], ["O", 0.6005, 0.2432, 0.9037], ["O", 0.7996, 0.955, 0.7356], ["Ta", 0.7398, 0.3695, 0.8781], ["O", 0.0497, 0.4072, 0.6975], ["Sn", 0.7204, 0.7624, 0.7154], ["O", 0.0734, 0.3594, 0.8063], ["O", 0.8312, 0.5175, 0.9074], ["O", 0.8229, 0.0633, 0.9014], ["O", 0.35, 0.6882, 0.6447], ["O", 0.5183, 0.4969, 0.6433], ["O", 0.8359, 0.1628, 0.7006], ["O", 0.8381, 0.4674, 0.6851], ["O", 0.9238, 0.4446, 0.8566], ["O", 0.2483, 0.5288, 0.746], ["O", 0.8389, 0.336, 0.9713], ["O", 0.5708, 0.8926, 0.9165], ["O", 0.1288, 0.639, 0.7852], ["Ta", 0.1936, 0.8334, 0.7196], ["Sn", 0.5464, 0.771, 0.8243], ["O", 0.0559, 0.2909, 0.7484], ["O", 0.1247, 0.828, 0.6396], ["O", 0.7236, 0.754, 0.9204], ["Ta", 0.1908, 0.3497, 0.7181], ["O", 0.7426, 0.6334, 0.6923], ["Sn", 0.9812, 0.6601, 0.6679], ["O", 0.1593, 0.8458, 0.9631], ["O", 0.416, 0.6197, 0.9044], ["O", 0.0301, 0.9996, 0.7895], ["O", 0.0313, 0.136, 0.85], ["O", 0.7353, 0.1984, 0.8641], ["O", 0.6853, 0.2137, 0.7359], ["O", 0.2383, 0.932, 0.8088], ["Sn", 0.2813, 0.7831, 0.8111], ["Ta", 0.1027, 0.5119, 0.8696], ["O", 0.1102, 0.1878, 0.6924], ["O", 0.1695, 0.6888, 0.6849], ["Ta", 0.6639, 0.0154, 0.8785], ["O", 0.6733, 0.8624, 0.9634], ["O", 0.1889, 0.9585, 0.7453], ["O", 0.1675, 0.3935, 0.6406], ["O", 0.0297, 0.0401, 0.6425], ["Sn", 0.4179, 0.4802, 0.8796], ["O", 0.2088, 0.6569, 0.8448], ["Ta", 0.0459, 0.1723, 0.811], ["O", 0.4937, 0.0255, 0.9587], ["Ta", 0.5114, 0.3829, 0.7537], ["O", 0.8222, 0.6195, 0.6409], ["O", 0.8257, 0.9187, 0.6825], ["O", 0.8448, 0.764, 0.7508], ["O", 0.4363, 0.1985, 0.7647], ["O", 0.0643, 0.5482, 0.9588], ["O", 0.6156, 0.3752, 0.9555], ["Sn", 0.8819, 0.6076, 0.7612], ["O", 0.3081, 0.2832, 0.8953], ["O", 0.3846, 0.6705, 0.7942], ["O", 0.5312, 0.3049, 0.6938], ["O", 0.5624, 0.0149, 0.6898], ["O", 0.8471, 0.5962, 0.8026], ["Ta", 0.1808, 0.5266, 0.6674], ["O", 0.7, 0.4632, 0.7434], ["Sn", 0.4911, 0.1397, 0.6702], ["Ta", 0.5106, 0.8451, 0.6644], ["O", 0.9784, 0.9534, 0.964], ["O", 0.0882, 0.5996, 0.9008], ["O", 0.0277, 0.6719, 0.7316], ["O", 0.6412, 0.8524, 0.6402], ["O", 0.0391, 0.8398, 0.6912], ["O", 0.3082, 0.1803, 0.9595], ["Sn", 0.1604, 0.9954, 0.6639], ["O", 0.4741, 0.8995, 0.8251], ["O", 0.4785, 0.9837, 0.6413], ["O", 0.5251, 0.5875, 0.8439], ["O", 0.3273, 0.0601, 0.9152], ["O", 0.5588, 0.4599, 0.9044], ["Sn", 0.4341, 0.7078, 0.7511], ["O", 0.5772, 0.9022, 0.7619], ["O", 0.0332, 0.5349, 0.6418], ["O", 0.3333, 0.1429, 0.6431], ["O", 0.6966, 0.7534, 0.8034], ["O", 0.0367, 0.826, 0.9144], ["O", 0.5274, 0.4559, 0.7899], ["Sn", 0.9922, 0.3415, 0.9459], ["Ta", 0.0936, 0.4613, 0.7726], ["Sn", 0.7134, 0.5705, 0.9343], ["O", 0.8759, 0.138, 0.9586], ["Sn", 0.243, 0.0662, 0.7817], ["O", 0.0466, 0.0737, 0.9162], ["Ta", 0.0589, 0.6905, 0.9332], ["Sn", 0.6486, 0.4676, 0.6676], ["O", 0.5522, 0.6233, 0.7409], ["Ta", 0.5209, 0.7144, 0.9379], ["Sn", 0.6685, 0.5594, 0.8195]]}, "structure_after_r2scan": {"lattice_angstrom": [[9.567, 5.524, 0.0], [-9.567, 5.524, 0.0], [0.0, 0.0, 46.512]], "sites_fractional": [["Ga", 0.9984, 0.4955, 0.6028], ["Ga", 0.1618, 0.8283, 0.6015], ["Ga", 0.9994, 0.999, 0.6023], ["Ga", 0.1656, 0.3348, 0.6034], ["Ga", 0.3329, 0.6636, 0.6027], ["Ga", 0.3327, 0.1644, 0.6035], ["Ga", 0.5008, 0.4953, 0.6055], ["Ga", 0.6649, 0.8308, 0.6014], ["Ga", 0.4949, 0.9951, 0.6013], ["Ga", 0.662, 0.3241, 0.6035], ["Ga", 0.83, 0.6589, 0.6031], ["Ga", 0.8337, 0.1622, 0.6033], ["N", 0.1668, 0.6636, 0.5892], ["N", 0.3289, 0.9966, 0.5888], ["N", 0.1674, 0.168, 0.5901], ["N", 0.3361, 0.4993, 0.5901], ["N", 0.4968, 0.8294, 0.5886], ["N", 0.4981, 0.3287, 0.5895], ["N", 0.6655, 0.6638, 0.59], ["N", 0.8325, 0.996, 0.589], ["N", 0.6656, 0.1601, 0.5897], ["N", 0.8299, 0.4915, 0.5893], ["N", 0.994, 0.8295, 0.5889], ["N", 0.9974, 0.3298, 0.5891], ["Ga", 0.167, 0.6662, 0.5472], ["Ga", 0.3327, 0.0001, 0.5471], ["Ga", 0.1674, 0.1676, 0.5477], ["Ga", 0.3344, 0.5, 0.5479], ["Ga", 0.4992, 0.8326, 0.5468], ["Ga", 0.4998, 0.3331, 0.5477], ["Ga", 0.6664, 0.6657, 0.5478], ["Ga", 0.8335, 0.9998, 0.5471], ["Ga", 0.6672, 0.1665, 0.5475], ["Ga", 0.8328, 0.4985, 0.5475], ["Ga", 0.9985, 0.8327, 0.5472], ["Ga", 0.9997, 0.333, 0.5474], ["N", 0.0, 0.5, 0.5336], ["N", 0.1667, 0.8333, 0.5336], ["N", 0.0, 0.0, 0.5336], ["N", 0.1667, 0.3333, 0.5336], ["N", 0.3333, 0.6667, 0.5336], ["N", 0.3333, 0.1667, 0.5336], ["N", 0.5, 0.5, 0.5336], ["N", 0.6667, 0.8333, 0.5336], ["N", 0.5, 0.0, 0.5336], ["N", 0.6667, 0.3333, 0.5336], ["N", 0.8333, 0.6667, 0.5336], ["N", 0.8333, 0.1667, 0.5336], ["Ga", 0.0, 0.5, 0.4916], ["Ga", 0.1667, 0.8333, 0.4916], ["Ga", 0.0, 0.0, 0.4916], ["Ga", 0.1667, 0.3333, 0.4916], ["Ga", 0.3333, 0.6667, 0.4916], ["Ga", 0.3333, 0.1667, 0.4916], ["Ga", 0.5, 0.5, 0.4916], ["Ga", 0.6667, 0.8333, 0.4916], ["Ga", 0.5, 0.0, 0.4916], ["Ga", 0.6667, 0.3333, 0.4916], ["Ga", 0.8333, 0.6667, 0.4916], ["Ga", 0.8333, 0.1667, 0.4916], ["N", 0.1667, 0.6667, 0.4778], ["N", 0.3333, 1.0, 0.4778], ["N", 0.1667, 0.1667, 0.4778], ["N", 0.3333, 0.5, 0.4778], ["N", 0.5, 0.8333, 0.4778], ["N", 0.5, 0.3333, 0.4778], ["N", 0.6667, 0.6667, 0.4778], ["N", 0.8333, 1.0, 0.4778], ["N", 0.6667, 0.1667, 0.4778], ["N", 0.8333, 0.5, 0.4778], ["N", 0.0, 0.8333, 0.4778], ["N", 1.0, 0.3333, 0.4778], ["Ga", 0.1667, 0.6667, 0.4357], ["Ga", 0.3333, 1.0, 0.4357], ["Ga", 0.1667, 0.1667, 0.4357], ["Ga", 0.3333, 0.5, 0.4357], ["Ga", 0.5, 0.8333, 0.4357], ["Ga", 0.5, 0.3333, 0.4357], ["Ga", 0.6667, 0.6667, 0.4357], ["Ga", 0.8333, 1.0, 0.4357], ["Ga", 0.6667, 0.1667, 0.4357], ["Ga", 0.8333, 0.5, 0.4357], ["Ga", 0.0, 0.8333, 0.4357], ["Ga", 1.0, 0.3333, 0.4357], ["N", 0.0, 0.5, 0.422], ["N", 0.1667, 0.8333, 0.422], ["N", 0.0, 0.0, 0.422], ["N", 0.1667, 0.3333, 0.422], ["N", 0.3333, 0.6667, 0.422], ["N", 0.3333, 0.1667, 0.422], ["N", 0.5, 0.5, 0.422], ["N", 0.6667, 0.8333, 0.422], ["N", 0.5, 0.0, 0.422], ["N", 0.6667, 0.3333, 0.422], ["N", 0.8333, 0.6667, 0.422], ["N", 0.8333, 0.1667, 0.422], ["Ga", 0.0, 0.5, 0.3799], ["Ga", 0.1667, 0.8333, 0.3799], ["Ga", 0.0, 0.0, 0.3799], ["Ga", 0.1667, 0.3333, 0.3799], ["Ga", 0.3333, 0.6667, 0.3799], ["Ga", 0.3333, 0.1667, 0.3799], ["Ga", 0.5, 0.5, 0.3799], ["Ga", 0.6667, 0.8333, 0.3799], ["Ga", 0.5, 0.0, 0.3799], ["Ga", 0.6667, 0.3333, 0.3799], ["Ga", 0.8333, 0.6667, 0.3799], ["Ga", 0.8333, 0.1667, 0.3799], ["N", 0.1667, 0.6667, 0.3661], ["N", 0.3333, 1.0, 0.3661], ["N", 0.1667, 0.1667, 0.3661], ["N", 0.3333, 0.5, 0.3661], ["N", 0.5, 0.8333, 0.3661], ["N", 0.5, 0.3333, 0.3661], ["N", 0.6667, 0.6667, 0.3661], ["N", 0.8333, 1.0, 0.3661], ["N", 0.6667, 0.1667, 0.3661], ["N", 0.8333, 0.5, 0.3661], ["N", 0.0, 0.8333, 0.3661], ["N", 1.0, 0.3333, 0.3661], ["H", 0.3333, 1.0, 0.3442], ["H", 0.1667, 0.1667, 0.3442], ["H", 0.3333, 0.5, 0.3442], ["H", 0.5, 0.8333, 0.3442], ["H", 0.6667, 0.6667, 0.3442], ["H", 0.6667, 0.1667, 0.3442], ["H", 0.8333, 0.5, 0.3442], ["H", 0.0, 0.8333, 0.3442], ["H", 1.0, 0.3333, 0.3442], ["Ga", 0.9934, 0.4966, 0.9994], ["Ga", 0.169, 0.8368, 0.0037], ["Ga", 0.9967, 0.0011, 0.0034], ["Ga", 0.1697, 0.3371, 0.9992], ["Ga", 0.3345, 0.669, 0.0014], ["Ga", 0.3359, 0.1743, 0.0006], ["Ga", 0.5078, 0.5084, 0.9987], ["Ga", 0.6692, 0.8412, 0.0033], ["Ga", 0.4993, 0.0038, 0.9987], ["Ga", 0.6783, 0.3382, 0.9936], ["Ga", 0.844, 0.6723, 0.0003], ["Ga", 0.8323, 0.1745, 0.9977], ["N", 0.167, 0.6673, 0.0141], ["N", 0.3359, 0.0069, 0.0139], ["N", 0.1672, 0.1694, 0.0138], ["N", 0.3394, 0.5029, 0.0132], ["N", 0.4993, 0.8389, 0.0146], ["N", 0.506, 0.3396, 0.0118], ["N", 0.6748, 0.673, 0.0132], ["N", 0.8343, 0.0078, 0.0151], ["N", 0.6632, 0.1679, 0.0126], ["N", 0.8321, 0.5029, 0.0139], ["N", 0.0022, 0.8362, 0.0159], ["N", 0.0045, 0.3361, 0.0141], ["Ga", 0.1661, 0.6656, 0.0559], ["Ga", 0.3349, 0.0018, 0.0559], ["Ga", 0.1672, 0.1678, 0.0558], ["Ga", 0.3341, 0.4997, 0.0554], ["Ga", 0.4995, 0.8349, 0.0561], ["Ga", 0.5023, 0.3347, 0.0544], ["Ga", 0.668, 0.6668, 0.0556], ["Ga", 0.8336, 0.0022, 0.0564], ["Ga", 0.6666, 0.1676, 0.0545], ["Ga", 0.8323, 0.4991, 0.0554], ["Ga", 0.9993, 0.8327, 0.057], ["Ga", 0.0003, 0.3332, 0.0554], ["N", 0.0, 0.5, 0.0696], ["N", 0.1667, 0.8333, 0.0696], ["N", 0.0, 0.0, 0.0696], ["N", 0.1667, 0.3333, 0.0696], ["N", 0.3333, 0.6667, 0.0696], ["N", 0.3333, 0.1667, 0.0696], ["N", 0.5, 0.5, 0.0696], ["N", 0.6667, 0.8333, 0.0696], ["N", 0.5, 0.0, 0.0696], ["N", 0.6667, 0.3333, 0.0696], ["N", 0.8333, 0.6667, 0.0696], ["N", 0.8333, 0.1667, 0.0696], ["Ga", 0.0, 0.5, 0.1117], ["Ga", 0.1667, 0.8333, 0.1117], ["Ga", 0.0, 0.0, 0.1117], ["Ga", 0.1667, 0.3333, 0.1117], ["Ga", 0.3333, 0.6667, 0.1117], ["Ga", 0.3333, 0.1667, 0.1117], ["Ga", 0.5, 0.5, 0.1117], ["Ga", 0.6667, 0.8333, 0.1117], ["Ga", 0.5, 0.0, 0.1117], ["Ga", 0.6667, 0.3333, 0.1117], ["Ga", 0.8333, 0.6667, 0.1117], ["Ga", 0.8333, 0.1667, 0.1117], ["N", 0.1667, 0.6667, 0.1254], ["N", 0.3333, 1.0, 0.1254], ["N", 0.1667, 0.1667, 0.1254], ["N", 0.3333, 0.5, 0.1254], ["N", 0.5, 0.8333, 0.1254], ["N", 0.5, 0.3333, 0.1254], ["N", 0.6667, 0.6667, 0.1254], ["N", 0.8333, 1.0, 0.1254], ["N", 0.6667, 0.1667, 0.1254], ["N", 0.8333, 0.5, 0.1254], ["N", 0.0, 0.8333, 0.1254], ["N", 1.0, 0.3333, 0.1254], ["Ga", 0.1667, 0.6667, 0.1675], ["Ga", 0.3333, 1.0, 0.1675], ["Ga", 0.1667, 0.1667, 0.1675], ["Ga", 0.3333, 0.5, 0.1675], ["Ga", 0.5, 0.8333, 0.1675], ["Ga", 0.5, 0.3333, 0.1675], ["Ga", 0.6667, 0.6667, 0.1675], ["Ga", 0.8333, 1.0, 0.1675], ["Ga", 0.6667, 0.1667, 0.1675], ["Ga", 0.8333, 0.5, 0.1675], ["Ga", 0.0, 0.8333, 0.1675], ["Ga", 1.0, 0.3333, 0.1675], ["N", 0.0, 0.5, 0.1813], ["N", 0.1667, 0.8333, 0.1813], ["N", 0.0, 0.0, 0.1813], ["N", 0.1667, 0.3333, 0.1813], ["N", 0.3333, 0.6667, 0.1813], ["N", 0.3333, 0.1667, 0.1813], ["N", 0.5, 0.5, 0.1813], ["N", 0.6667, 0.8333, 0.1813], ["N", 0.5, 0.0, 0.1813], ["N", 0.6667, 0.3333, 0.1813], ["N", 0.8333, 0.6667, 0.1813], ["N", 0.8333, 0.1667, 0.1813], ["Ga", 0.0, 0.5, 0.2234], ["Ga", 0.1667, 0.8333, 0.2234], ["Ga", 0.0, 0.0, 0.2234], ["Ga", 0.1667, 0.3333, 0.2234], ["Ga", 0.3333, 0.6667, 0.2234], ["Ga", 0.3333, 0.1667, 0.2234], ["Ga", 0.5, 0.5, 0.2234], ["Ga", 0.6667, 0.8333, 0.2234], ["Ga", 0.5, 0.0, 0.2234], ["Ga", 0.6667, 0.3333, 0.2234], ["Ga", 0.8333, 0.6667, 0.2234], ["Ga", 0.8333, 0.1667, 0.2234], ["N", 0.1667, 0.6667, 0.2371], ["N", 0.3333, 1.0, 0.2371], ["N", 0.1667, 0.1667, 0.2371], ["N", 0.3333, 0.5, 0.2371], ["N", 0.5, 0.8333, 0.2371], ["N", 0.5, 0.3333, 0.2371], ["N", 0.6667, 0.6667, 0.2371], ["N", 0.8333, 1.0, 0.2371], ["N", 0.6667, 0.1667, 0.2371], ["N", 0.8333, 0.5, 0.2371], ["N", 0.0, 0.8333, 0.2371], ["N", 1.0, 0.3333, 0.2371], ["H", 0.3333, 1.0, 0.259], ["H", 0.1667, 0.1667, 0.259], ["H", 0.3333, 0.5, 0.259], ["H", 0.5, 0.8333, 0.259], ["H", 0.6667, 0.6667, 0.259], ["H", 0.6667, 0.1667, 0.259], ["H", 0.8333, 0.5, 0.259], ["H", 0.0, 0.8333, 0.259], ["H", 1.0, 0.3333, 0.259], ["O", 0.8521, 0.1446, 0.6418], ["O", 0.6738, 0.8752, 0.8548], ["O", 0.9145, 0.419, 0.755], ["Sn", 0.649, 0.0093, 0.7281], ["O", 0.4751, 0.9768, 0.8809], ["O", 0.2708, 0.792, 0.9245], ["O", 0.8484, 0.052, 0.7996], ["Sn", 0.451, 0.2654, 0.927], ["O", 0.0222, 0.3385, 0.9037], ["Ta", 0.9174, 0.0867, 0.673], ["O", 0.3246, 0.316, 0.7343], ["O", 0.8786, 0.6491, 0.9603], ["Sn", 0.8378, 0.9623, 0.9366], ["Sn", 0.843, 0.3306, 0.7145], ["O", 0.3821, 0.6907, 0.9628], ["O", 0.5507, 0.7895, 0.7002], ["O", 0.3252, 0.7874, 0.7331], ["Sn", 0.1466, 0.9994, 0.9402], ["O", 0.2099, 0.4095, 0.8651], ["Ta", 0.4275, 0.9583, 0.9213], ["O", 0.6303, 0.2908, 0.643], ["O", 0.228, 0.2061, 0.8032], ["O", 0.2976, 0.9888, 0.6907], ["Sn", 0.0972, 0.2176, 0.8886], ["O", 0.1616, 0.3503, 0.96], ["Sn", 0.8275, 0.8916, 0.7761], ["O", 0.644, 0.4126, 0.8499], ["O", 0.5417, 0.566, 0.9585], ["O", 0.2979, 0.4895, 0.6933], ["O", 0.5893, 0.229, 0.9048], ["O", 0.7895, 0.9402, 0.7367], ["Ta", 0.7276, 0.3566, 0.8782], ["O", 0.0404, 0.3894, 0.6974], ["Sn", 0.7117, 0.7507, 0.7154], ["O", 0.0624, 0.3399, 0.8065], ["O", 0.8171, 0.5007, 0.9069], ["O", 0.819, 0.0564, 0.9013], ["O", 0.3444, 0.6769, 0.6453], ["O", 0.5121, 0.4882, 0.644], ["O", 0.8254, 0.1432, 0.7007], ["O", 0.8324, 0.4573, 0.686], ["O", 0.9164, 0.4376, 0.8583], ["O", 0.2373, 0.5082, 0.7471], ["O", 0.8361, 0.3347, 0.9716], ["O", 0.5705, 0.8926, 0.9171], ["O", 0.1192, 0.6164, 0.7868], ["Ta", 0.1865, 0.8214, 0.7197], ["Sn", 0.5437, 0.761, 0.8239], ["O", 0.0443, 0.2689, 0.7488], ["O", 0.1226, 0.8179, 0.64], ["O", 0.7223, 0.7508, 0.9215], ["Ta", 0.1791, 0.3314, 0.7185], ["O", 0.7308, 0.6164, 0.6939], ["Sn", 0.9782, 0.6467, 0.6674], ["O", 0.1604, 0.848, 0.9642], ["O", 0.4142, 0.6174, 0.9044], ["O", 0.0275, 0.9888, 0.7885], ["O", 0.026, 0.1239, 0.8511], ["O", 0.7303, 0.1889, 0.8649], ["O", 0.6787, 0.1947, 0.7369], ["O", 0.2305, 0.9139, 0.8086], ["Sn", 0.2755, 0.7666, 0.8113], ["Ta", 0.0955, 0.5055, 0.8709], ["O", 0.1011, 0.1699, 0.6926], ["O", 0.1622, 0.6729, 0.6855], ["Ta", 0.6587, 0.0034, 0.8782], ["O", 0.6703, 0.8601, 0.964], ["O", 0.1887, 0.9482, 0.7457], ["O", 0.1635, 0.3787, 0.6414], ["O", 0.0204, 0.0256, 0.6425], ["Sn", 0.4127, 0.475, 0.88], ["O", 0.2032, 0.6507, 0.8461], ["Ta", 0.0395, 0.156, 0.812], ["O", 0.4916, 0.0251, 0.9588], ["Ta", 0.5015, 0.3653, 0.7528], ["O", 0.8183, 0.6128, 0.6417], ["O", 0.8221, 0.9057, 0.6832], ["O", 0.8341, 0.7464, 0.7508], ["O", 0.4321, 0.1848, 0.7657], ["O", 0.0651, 0.5489, 0.96], ["O", 0.6117, 0.373, 0.9558], ["Sn", 0.8698, 0.5888, 0.7608], ["O", 0.3026, 0.2807, 0.897], ["O", 0.3798, 0.6568, 0.7945], ["O", 0.5263, 0.2953, 0.6946], ["O", 0.5499, 0.0062, 0.6899], ["O", 0.8333, 0.5772, 0.8021], ["Ta", 0.1759, 0.5124, 0.6679], ["O", 0.6902, 0.4443, 0.7435], ["Sn", 0.4809, 0.1307, 0.6701], ["Ta", 0.5034, 0.8379, 0.664], ["O", 0.9757, 0.9513, 0.9646], ["O", 0.085, 0.5969, 0.9021], ["O", 0.025, 0.6639, 0.7336], ["O", 0.6373, 0.8455, 0.6408], ["O", 0.031, 0.8231, 0.6914], ["O", 0.3055, 0.1787, 0.9602], ["Sn", 0.1508, 0.9824, 0.664], ["O", 0.4684, 0.8865, 0.8254], ["O", 0.4718, 0.9748, 0.6413], ["O", 0.5164, 0.5754, 0.8435], ["O", 0.3216, 0.0572, 0.9155], ["O", 0.555, 0.456, 0.9045], ["Sn", 0.4226, 0.6903, 0.751], ["O", 0.563, 0.8858, 0.762], ["O", 0.0271, 0.5209, 0.6421], ["O", 0.3245, 0.1328, 0.6435], ["O", 0.6916, 0.7387, 0.8035], ["O", 0.0335, 0.8217, 0.9157], ["O", 0.5131, 0.4393, 0.7889], ["Sn", 0.9888, 0.3397, 0.9466], ["Ta", 0.0801, 0.4413, 0.7727], ["Sn", 0.7126, 0.5668, 0.9342], ["O", 0.8741, 0.1355, 0.9591], ["Sn", 0.239, 0.0529, 0.7823], ["O", 0.0433, 0.0713, 0.9169], ["Ta", 0.0663, 0.6934, 0.9347], ["Sn", 0.6432, 0.4579, 0.6676], ["O", 0.5423, 0.6094, 0.7404], ["Ta", 0.5192, 0.7115, 0.9383], ["Sn", 0.6544, 0.5412, 0.8187]]}, "definitions": "The barrier for holes is the channel's valence edge less the insulator's, and that for electrons is the insulator's conduction edge less the channel's. By our own rule, the glass's valence edge passes over one filled level for every 20 anions, which in oxides usually puts it 0.2 to 0.7 eV under the highest, and with nitrogen can put it further. Its conduction edge passes over up to as many empty levels that are spread over fewer than ten atoms.", "run_times": ["r²SCAN and HSE06 on the channel's crystal (4 atoms): 11 s on 16 vCPUs (Intel Xeon).", "melt, quench and vibrations of the glass with PET-MAD, 6 runs (112 atoms): 1,865 to 2,452 s each on 4 vCPUs (AMD EPYC).", "r²SCAN relaxation of the glass in the DFT code, 6 runs (112 atoms): 153 to 952 s each on 16 vCPUs (AMD EPYC, Intel Xeon).", "levels of the glass in the DFT code, once with HSE06 and twice with dielectric-dependent PBE0, 6 runs (112 atoms): 381 to 1,181 s each on 16 vCPUs (AMD EPYC, Intel Xeon).", "melt and quench of the insulator on the channel with PET-MAD, 10 runs (289 atoms): 786 to 1,802 s each on 16 vCPUs (AMD EPYC, Intel Xeon).", "r²SCAN relaxation of the stack in the DFT code, 10 runs (379 atoms): 416 to 886 s each on 16 vCPUs (AMD EPYC, Intel Xeon)."]}